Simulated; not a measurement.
{"material": "CaAg2", "structure_type": "space group Imma", "space_group": "Imma (74)", "method": "Plane-wave PAW DFT, on a perfect, fully ordered crystal. r²SCAN, PBEsol and RPBE each relaxed it at 0 K within its space group, and searched its primitive cell for a lower electronic or magnetic state. Each keeps its own lattice. The main method is r²SCAN, whose lattice and moments any further method takes, with no such search. Spin–orbit coupling is left out unless it's named. Each film or square line is a flawless single crystal at 295 K, with the bulk's bands, and with walls that are assumed to scatter every electron diffusely. Grain boundaries, liners, surface states and confinement are left out, so the narrowest widths only show that model's limit. It's solved in the relaxation-time approximation, in which each state takes the transport time of the nearest patch of the Fermi surface in the bulk's full Boltzmann solution for scattering by phonons. A mean is over 192 evenly spread orientations, as for long grains in series.", "lab_check": "This model passed its lab check on elemental metals' films. With diffuse faces the main method differed from 16 measured rises in resistivity of thin single-crystal films, of 6 elemental metals and nearly all from one laboratory, by 39% on average (12 too low), where our limit for passing is 50%, and gave about half of the one magnet's. It differed from 12 less certain values by a factor of 1.5 on average. An earlier study of this model missed a stricter limit on more films. Lines are unchecked. No compound has a firm check.", "conventional_cell_by_method": {"r²SCAN": {"a_A": 4.6842, "b_A": 7.2699, "c_A": 8.1183}, "PBEsol": {"a_A": 4.6464, "b_A": 7.1549, "c_A": 8.0455}, "RPBE": {"a_A": 4.8135, "b_A": 7.4494, "c_A": 8.3482}}, "primitive_cell_in_r²SCAN": {"vectors_A": [[-2.3421, 3.6349, 4.0591], [2.3421, -3.6349, 4.0591], [2.3421, 3.6349, -4.0591]], "fractional_sites": [["Ca", 0.2964, 0.0464, 0.25], ["Ca", 0.7036, 0.9536, 0.75], ["Ag", 0.714, 0.6624, 0.0516], ["Ag", 0.1108, 0.6624, 0.4484], ["Ag", 0.8892, 0.3376, 0.5516], ["Ag", 0.286, 0.3376, 0.9484]]}, "largest_difference_from_a_fuller_solution_on_the_Cartesian_axes_at_5_to_20_nm_percent": {"r²SCAN": 3.0, "PBEsol": 2.6, "RPBE": 3.3, "r²SCAN with spin–orbit coupling": 2.8}, "widths_nm": [2, 3, 4, 5, 7, 10, 15, 20, 30, 50], "mean_resistivity_uohm_cm": {"r²SCAN": {"bulk": 7.9, "film": [39.9, 30.6, 25.6, 22.5, 18.7, 15.6, 13.1, 11.8, 10.5, 9.37], "line": [86.0, 60.4, 47.5, 39.7, 30.7, 23.8, 18.4, 15.7, 13.0, 10.8]}, "PBEsol": {"bulk": 7.67, "film": [39.1, 30.0, 25.1, 22.0, 18.3, 15.3, 12.8, 11.5, 10.2, 9.13], "line": [84.5, 59.3, 46.6, 38.9, 30.1, 23.4, 18.0, 15.4, 12.7, 10.6]}, "RPBE": {"bulk": 8.52, "film": [41.9, 32.2, 27.0, 23.7, 19.7, 16.6, 14.0, 12.6, 11.2, 10.0], "line": [89.5, 62.9, 49.6, 41.5, 32.1, 25.0, 19.4, 16.6, 13.8, 11.5]}, "r²SCAN with spin–orbit coupling": {"bulk": 8.07, "film": [40.5, 31.0, 26.0, 22.8, 19.0, 15.9, 13.4, 12.0, 10.7, 9.56], "line": [87.0, 61.1, 48.1, 40.2, 31.1, 24.2, 18.7, 16.0, 13.2, 11.0]}}, "least_and_most_of_the_orientations_tried_in_r²SCAN_uohm_cm": {"film": {"5 nm": [13.0, 29.4], "10 nm": [9.5, 19.8], "20 nm": [7.57, 14.6]}, "line": {"5 nm": [23.6, 48.3], "10 nm": [14.7, 28.3], "20 nm": [10.2, 18.5]}}, "by_top_face_in_r²SCAN_uohm_cm": {"(001), with the current along [100]": {"film": {"5 nm": 15.8, "10 nm": 11.1, "20 nm": 8.5}, "line": {"5 nm": 23.6, "10 nm": 14.8, "20 nm": 10.2}}, "(001), with the current at right angles to [100]": {"film": {"5 nm": 24.0, "10 nm": 17.7, "20 nm": 14.0}, "line": {"5 nm": 39.5, "10 nm": 25.1, "20 nm": 17.6}}, "(100), with the current along [010]": {"film": {"5 nm": 21.4, "10 nm": 16.4, "20 nm": 13.4}, "line": {"5 nm": 39.5, "10 nm": 25.1, "20 nm": 17.5}}, "(100), with the current at right angles to [010]": {"film": {"5 nm": 21.3, "10 nm": 15.5, "20 nm": 12.0}, "line": {"5 nm": 37.7, "10 nm": 23.1, "20 nm": 15.5}}, "(010), with the current along [100]": {"film": {"5 nm": 13.0, "10 nm": 9.5, "20 nm": 7.57}, "line": {"5 nm": 23.7, "10 nm": 14.8, "20 nm": 10.2}}, "(010), with the current at right angles to [100]": {"film": {"5 nm": 20.6, "10 nm": 14.6, "20 nm": 11.3}, "line": {"5 nm": 37.6, "10 nm": 23.1, "20 nm": 15.5}}, "(110), with the current along [1-11]": {"film": {"5 nm": 26.8, "10 nm": 18.1, "20 nm": 13.2}, "line": {"5 nm": 43.3, "10 nm": 25.8, "20 nm": 16.9}}, "(110), with the current at right angles to [1-11]": {"film": {"5 nm": 26.3, "10 nm": 17.8, "20 nm": 13.1}, "line": {"5 nm": 42.3, "10 nm": 25.3, "20 nm": 16.6}}, "(101), with the current along [11-1]": {"film": {"5 nm": 23.5, "10 nm": 16.4, "20 nm": 12.4}, "line": {"5 nm": 43.2, "10 nm": 25.7, "20 nm": 16.9}}, "(101), with the current at right angles to [11-1]": {"film": {"5 nm": 23.9, "10 nm": 16.9, "20 nm": 13.0}, "line": {"5 nm": 46.8, "10 nm": 27.8, "20 nm": 18.1}}, "(011), with the current along [100]": {"film": {"5 nm": 13.9, "10 nm": 10.1, "20 nm": 7.95}, "line": {"5 nm": 23.6, "10 nm": 14.7, "20 nm": 10.2}}, "(011), with the current at right angles to [100]": {"film": {"5 nm": 24.2, "10 nm": 17.1, "20 nm": 13.1}, "line": {"5 nm": 40.8, "10 nm": 25.3, "20 nm": 17.2}}, "(111), with the current along [1-10]": {"film": {"5 nm": 27.8, "10 nm": 18.8, "20 nm": 13.8}, "line": {"5 nm": 47.3, "10 nm": 27.9, "20 nm": 18.1}}, "(111), with the current at right angles to [1-10]": {"film": {"5 nm": 22.0, "10 nm": 15.4, "20 nm": 11.7}, "line": {"5 nm": 38.9, "10 nm": 23.3, "20 nm": 15.3}}}, "mean_resistivity_of_a_10_nm_line": {"range_across_methods_as_percent_of_their_mean": 6.9, "over_copper's_in_the_same_functional": {"r²SCAN": 2.93, "PBEsol": 2.91, "RPBE": 2.88, "r²SCAN with spin–orbit coupling": 2.97}}, "mean_resistivity_of_a_5_nm_line": {"range_across_methods_as_percent_of_their_mean": 6.3, "over_copper's_in_the_same_functional": {"r²SCAN": 2.73, "PBEsol": 2.71, "RPBE": 2.69, "r²SCAN with spin–orbit coupling": 2.77}}, "run_times": ["r²SCAN relaxation of the crystal, with a search for lower electronic states, in the DFT code (6 atoms): 1,495 s on 32 vCPUs (Intel Xeon).", "PBEsol relaxation of the crystal, with a search for lower electronic states, in the DFT code (6 atoms): 442 s on 32 vCPUs (Intel Xeon).", "RPBE relaxation of the crystal, with a search for lower electronic states, in the DFT code (6 atoms): 587 s on 32 vCPUs (AMD EPYC).", "r²SCAN phonons and phonon-limited resistivity, in the DFT code (6 atoms): 219 s on one H100.", "PBEsol phonons and phonon-limited resistivity, in the DFT code (6 atoms): 1,043 s on 32 vCPUs (AMD EPYC).", "RPBE phonons and phonon-limited resistivity, in the DFT code (6 atoms): 133 s on one H100.", "r²SCAN with spin–orbit coupling phonons and phonon-limited resistivity, in the DFT code (6 atoms): 1,073 s on one H100."]}